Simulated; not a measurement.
{"formula": "NdMoO4Br", "space_group": "P-1", "property": "point defect", "of": {"defect": "Se on Br's site", "site": ["Br", "2i", 0.2449, 0.0338, 0.4827]}, "method": {"name": "HSE06 supercell at one k-point, with the atoms held where r²SCAN left them after a search in PBEsol, and corrected for its size", "program": "VASP 6.6.1, with our DFT code for the band gap and the permittivities, and pydefect 0.10.1 for the correction"}, "notes": ["Only the nearest neighbours are listed, so longer bonds may be left out.", "The remaining notes are on the crystal's structure and ground state.", "Nd is calculated as trivalent, with its 4f electrons held in the core, so their moment and levels are left out. Its PAW file is pslibrary's, regenerated with an added f projector that was set by agreement with VASP.", "The gap in r²SCAN is usually too narrow, but the 4f levels that are left out, above all Pr's and Tb's, can really lie inside a wide gap, and make the real one narrower still."], "caution": "Some of these results are doubtful; see the notes after them.", "structure": {"cell": {"a": 6.975, "b": 7.435, "c": 11.295, "alpha": 106.49, "beta": 106.85, "gamma": 92.25}, "sites": [["Nd", "2i", 0.1032, 0.3577, 0.2319], ["Nd", "2i", 0.1428, 0.1256, 0.731], ["Mo", "2i", 0.2343, 0.8191, 0.1341], ["Mo", "2i", 0.2745, 0.5895, 0.6314], ["O", "2i", 0.109, 0.021, 0.1794], ["O", "2i", 0.1246, 0.6628, 0.1994], ["O", "2i", 0.1635, 0.7932, 0.6972], ["O", "2i", 0.1761, 0.7326, 0.9652], ["O", "2i", 0.1815, 0.509, 0.4612], ["O", "2i", 0.19, 0.4295, 0.7025], ["O", "2i", 0.4629, 0.3683, 0.3218], ["O", "2i", 0.4957, 0.8685, 0.2066], ["Br", "2i", 0.2449, 0.0338, 0.4827], ["Br", "2i", 0.3056, 0.288, 0.0196]], "relaxed_in": "r²SCAN", "starting_structure": "a calculated one from the Materials Project"}, "values": {"host_band_gap_eV": 3.06, "stable_charges": [2, 1, 0, -1], "transition_levels": [{"charges": "+2/+1", "above_valence_band_eV": 0.3, "below_conduction_band_eV": 2.77}, {"charges": "+1/0", "above_valence_band_eV": 1.7, "below_conduction_band_eV": 1.37}, {"charges": "0/-1", "above_valence_band_eV": 1.93, "below_conduction_band_eV": 1.13}]}, "ground_state": {"method": "r²SCAN", "program": "our DFT code", "energy_above_hull_meV_per_atom": 0, "magnetic_order_without_4f_moments": "none"}, "notes_on_the_results": {"notes": ["Charges from +3 to −1 were calculated, in a supercell of 56 atoms whose images lie 10.0 Å apart. There, at one mean-value k-point, away from Γ, VASP relaxed 18 defect structures with PBEsol, and then, with r²SCAN, the best at each charge that the defect held. A relaxation stops, often at its first step in the second functional, once it is predicted to gain under 4 meV more in the first or 8 meV in the second, and that gain is counted. One that runs out of steps may have up to 50 meV left. The size correction (after Kumagai and Oba) uses a static permittivity of 8.5 to 10.4 by axis. Of two sites it is on the one that is lowest at a charge of −1, by 0.01 eV in PBEsol. Its other charges were started only there, and on another site its levels may differ.", "VASP then ran HSE06 on five of the defect's structures and on the perfect cell, with the atoms held. Those are the states that were stable in r²SCAN or might become so, and the hybrid hasn't tested any other charge. The valence-band top is the perfect cell's highest level, moved by r²SCAN's step from its k-point to the true top, and the gap of 3.1 eV is HSE06's by our DFT code. The 4f electrons of Nd are held in the core, so any band edge, level or trapping that they would bring is left out.", "As the Fermi level rises through the gap, the defect's charge goes from +2 to +1, then 0, then −1. (+2/+1) lies 0.30 eV above the valence-band top and 2.77 eV below the conduction-band bottom. (+1/0) lies 1.70 eV above the valence-band top and 1.37 eV below the conduction-band bottom. (0/−1) lies 1.93 eV above the valence-band top and 1.13 eV below the conduction-band bottom.", "Counting from the valence-band top, the study from r²SCAN's energies, in the same gap, has (+2/+1) at 0.28 eV; (+1/0) at 1.45 eV; (0/−1) at 1.78 eV.", "At a charge of −1, it has 1 Mo at 2.81 Å, 3 Nd at 2.95 to 3.55 Å, 5 O at 3.05 to 3.46 Å and 1 Br at 3.77 Å, where Br had 2 Nd at 2.99 Å, 6 O at 3.25 to 3.55 Å and 2 Br at 3.54 to 3.58 Å (of which 2 O are now 3.92 to 4.16 Å away and 1 Br is now 3.81 Å away), and lies 0.9 Å off the site. At a charge of 0, with one unpaired electron and 71% of the atoms' spin on one Se, it has 2 Nd at 2.95 Å, 2 Br at 3.20 to 3.59 Å and 6 O at 3.36 to 3.52 Å, where Br had 2 Nd at 2.99 Å, 6 O at 3.25 to 3.55 Å and 2 Br at 3.54 to 3.58 Å. At a charge of +1, it has 2 Br at 2.43 to 3.10 Å, 2 Nd at 3.01 to 3.09 Å and 5 O at 3.30 to 3.64 Å, where Br had 2 Nd at 2.99 Å, 6 O at 3.25 to 3.55 Å and 2 Br at 3.54 to 3.58 Å (of which 1 O is now 3.45 Å away), and one Br atom has moved 1.2 Å towards the defect's site. At a charge of +2, with one unpaired electron and 72% of the atoms' spin on one Se, it has 2 Br at 2.38 to 2.82 Å, 1 Nd at 3.07 Å and 5 O at 3.28 to 3.55 Å, where Br had 2 Nd at 2.99 Å, 6 O at 3.25 to 3.55 Å and 2 Br at 3.54 to 3.58 Å (of which 1 Nd is now 3.20 Å away and 1 O is now 3.47 Å away), and lies 0.3 Å off the site, and one Br atom has moved 1.3 Å towards the defect's site.", "At a charge of +1 at least one starting structure didn't settle, or rearranged the whole cell, and is left out. That near the valence-band top, and at so high a charge, (+2/+1) may not lie in the gap at all, given the error of the correction for the cell's size.", "The charge 0 is stable by only 0.11 eV, which is within this method's error, so it may not be stable at all. In the study in r²SCAN, the last hole at a charge of +2 is bound hardly more deeply, if at all, than one that traps itself in the perfect crystal, which gains 0.77 eV with its self-interaction avoided. So it may belong or pass to the host, and that charge may not be stable. In such a compound of Mo, HSE06's gap may be too wide as well as too narrow, and the levels' depths err with it.", "Another form of this crystal is 2 meV per atom lower, so this one may be unstable to a distortion that this supercell can't hold."], "on_the_method": {"known_error": "Only two deep acceptors' levels were checked, which were 0.06 and 0.13 eV deeper than measured."}}, "run_times": {"this_property": ["Our DFT code, r²SCAN single point (28 atoms, 24 k-points): 8 s on 16 vCPUs (AMD EPYC).", "Our DFT code, HSE06 single point with band energies (28 atoms, 24 k-points, bands at 3 k-points): 5.3 min on 32 vCPUs (Intel Xeon).", "Our DFT code, r²SCAN single point with band energies (28 atoms, 48 k-points, bands at 4 k-points): 14 s on 16 vCPUs (AMD EPYC).", "Our DFT code, r²SCAN DFPT Γ-point phonons, permittivity and Born charges with their ground state (28 atoms, 36 k-points, 144-point k-mesh for the field's response in a reduced basis): 98 min on 16 vCPUs (AMD EPYC).", "pydefect, finite-size charge corrections, 22 runs: 2 to 3 s each on 4 vCPUs, summing to 48 s.", "Its runs, timed or not, include those on the perfect crystal, and the semilocal search for the defect's structures."]}}